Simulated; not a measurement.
{"formula": "RhSe2", "space_group": "Pnma", "property": "band gap", "method": {"name": "HSE06, without phonons or spin–orbit coupling, but for the values that name the coupling", "program": "dft"}, "notes": ["HSE06's band edges were sought on its k-mesh, at points where the ground state's bands lie at or near their edges, and where its own levels pointed to a narrower gap. So a place that symmetry doesn't fix is usually taken from those bands, and is only rough.", "The change that spin–orbit coupling makes to the gap is from HSE06 made self-consistent with it.", "Coordinates of k are in the reciprocal axes of the conventional cell."], "structure": {"cell": {"a": 21.113, "b": 3.729, "c": 5.994}, "sites": [["Rh", "4c", 0.0756, 0.25, 0.0743], ["Rh", "4c", 0.3052, 0.25, 0.0556], ["Se", "4c", 0.1215, 0.25, 0.4525], ["Se", "4c", 0.2634, 0.25, 0.6788], ["Se", "4c", 0.3597, 0.25, 0.4298], ["Se", "4c", 0.4926, 0.25, 0.7236]], "relaxed_in": "r²SCAN", "starting_structure": "a calculated one from the Materials Project"}, "values": {"band_gap_eV": 0.31, "gap_type": "indirect", "valence_top_at": "near k = (0, 0.11, 0)", "conduction_bottom_at": "near k = (0, 0.44, 0.43)", "least_direct_gap_eV": 0.89, "least_direct_gap_at": "near k = (0.26, 0.2, 0)", "band_gap_with_spin_orbit_eV": 0.3, "least_direct_gap_with_spin_orbit_eV": 0.88}, "measured": ["Measured: optical gap 0.6 eV (IrSe2 structure, polycrystal, n-type)."], "ground_state": {"method": "r²SCAN", "program": "dft", "energy_above_hull_meV_per_atom": 0, "band_gap_eV": 0.0, "magnetic_order": "none"}, "notes_on_the_results": {"on_the_method": {"known_error": "In our tests on 13 compounds of Ru, Rh or Os without moments, to which it gave under 2.3 eV, HSE06's gap was always wider than the measured one, by 0.35 eV on average."}}, "run_times": {"this_property": ["HSE06 single point with band energies, 6 runs (24 atoms): from 63 s (42 k-points, bands at 10 k-points) to 1.8 min (24 k-points, bands at 13 k-points) on 32 vCPUs (AMD EPYC), summing to 8.2 min.", "HSE06 single point with band energies, 3 runs (24 atoms, 15 k-points): from 1.8 min (bands at 11 k-points) to 2.8 min (bands at 17 k-points) on 16 vCPUs (AMD EPYC), summing to 6.7 min.", "HSE06 single point (24 atoms, 42 k-points): 4.8 min on 32 vCPUs (Intel Xeon).", "HSE06 single point, 2 runs (24 atoms): 2.1 min (15 k-points) and 6.2 min (24 k-points) on 16 vCPUs (AMD EPYC).", "r²SCAN+SOC single point with band energies (24 atoms, 60 k-points, with a search for the band edges over many further k-points): 70 s on 16 vCPUs (AMD EPYC).", "HSE06+SOC single point with band energies, 3 runs (24 atoms, 24 k-points): from 37 min (bands at 4 k-points) to 68 min (bands at 13 k-points) on 8 vCPUs (AMD EPYC), summing to 2.8 h.", "Together these used 34 vCPU-hours."]}}